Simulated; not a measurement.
{"formula": "PbBrF", "space_group": "P4/nmm", "property": "the thermal expansion, the Grüneisen parameter, and the volume and bulk modulus when warm", "method": {"name": "quasi-harmonic phonons, starting from the crystal as relaxed in r²SCAN", "program": "The DFT code; the learned potential PET-OMAD; the learned potential PET-MAD; the learned potential PET-OMat", "settings": {"functional": "PBEsol", "axes": false}, "run_in": "PBEsol", "by_quantity": ["Grüneisen parameter: PBEsol, quasi-harmonic to first order, at 300 K, on the crystal relaxed again in that", "heat capacity: PBEsol, quasi-harmonic to first order, at constant pressure, with the electrons' part, if any, at 300 K, on the crystal relaxed again in that", "linear thermal expansion: PBEsol, quasi-harmonic to first order, at 300 K, on the crystal relaxed again in that; a mean over directions"], "in_general": "Phonons at a few wavevectors are calculated with the crystal pulled and pushed, after relaxing it in the chosen functional. Grüneisen's relation gives the expansion, at the volume of 0 K. Further anharmonicity and magnetic disorder are left out. For 50 simple crystals at 300 K, PBEsol and r²SCAN were typically 5–10% off measurement, and one time in ten a quarter off (Adachi, 2009; Corruccini and Gniewek, 1961; others). The DFT code gives the forces and stresses. Our own scripts take the compliance and the phonons by finite differences, and sum over the modes. Learned potentials, on structures that they relaxed, usually guide the choice of wavevectors and swelling.", "caveats": ["Learned potentials only chose its wavevectors and screened its stability.", "This first-order formula was chosen here over the full quasi-harmonic one because it matched measured expansions better, and this crystal may have been among those compared."]}, "caution": "Some of these results are doubtful; see the notes after them.", "structure": {"origin_choice": 2, "cell": {"a": 4.177, "c": 7.746}, "sites": [["Pb", "2c", 0.25, 0.25, 0.1886], ["Br", "2c", 0.25, 0.25, 0.6535], ["F", "2a", 0.75, 0.25, 0]], "relaxed_in": "r²SCAN", "starting_structure": "a measured one from the Crystallography Open Database"}, "values": {"mean_linear_thermal_expansion_at_300_K_by_PBEsol_in_10⁻⁶/K": 32.7, "mean_linear_thermal_expansion_from_300_to_1000_K_by_PBEsol_in_10⁻⁶/K": null, "mean_Grüneisen_parameter_at_300_K_by_PBEsol": 2.14, "thermal_pressure_coefficient_at_300_K_by_PBEsol_in_MPa/K": 3.93, "Reuss_bulk_modulus_at_300_K_by_PBEsol_in_GPa": null, "heat_capacity_at_constant_pressure_at_300_K_by_PBEsol_in_J/(K·mol_of_atoms)": 25.6, "volume_at_300_K_with_vibrations_by_PBEsol_in_Å³_per_atom": "22.32 (and 21.65 without them)", "mean_linear_thermal_expansion_at_300_K_in_the_full_quasi-harmonic_approximation_by_PBEsol_in_10⁻⁶/K": null, "share_of_the_positive_part_of_the_expansion_at_300_K_that_modes_with_a_negative_Grüneisen_parameter_cancel_by_PBEsol_in_%": 0}, "notes_on_the_results": {"notes": ["Thermal expansion, quasi-harmonic to first order, in the DFT code with PBEsol, after relaxing the crystal again in that method, to 21.65 Å³ per atom. The phonons are frozen waves at 4 special wavevectors, in supercells of up to 24 atoms, with the crystal pulled and pushed by up to 0.8%. As a check, a set that samples the zone more coarsely (2 special wavevectors, in supercells of up to 24 atoms) gives a mean coefficient of 33.4 × 10⁻⁶/K and a mean Grüneisen parameter of 2.19. Both sets were chosen by the learned potential PET-MAD, which gives 33.3 × 10⁻⁶/K for the mean coefficient, on a structure that the potential relaxed and DFT didn't.", "At 300 K the mean linear coefficient is 32.7 × 10⁻⁶/K. The mean coefficient is 28.6 at 100 K, 31.9 at 200 K, 32.9 at 400 K and 33.1 at 500 K. By 700 K its mean length has changed by over 1.7%, beyond which this first-order theory isn't trusted. At face value, and if the crystal stays solid, it gives 33.2 at 700 K, 33.2 at 1000 K, 33.3 at 1300 K and an average of 33.1 from 300 to 1000 K, which isn't counted as a result. The modes and the stiffness are kept as at 0 K, so a real crystal's coefficient usually rises further when hot.", "At 300 K the coefficient is the mean Grüneisen parameter, 2.14, times the heat capacity, 1.84 J/(K cm³), over three times the bulk modulus, 40.2 GPa by Reuss's bound, all at the volume that zero-point motion gives at 0 K. The first two multiply to the thermal pressure coefficient, by which the pressure rises at fixed volume: 3.93 MPa/K. The full quasi-harmonic approximation, which lets the crystal soften as it swells, runs away by 300 K. Here the full approximation takes each frequency as a straight line in the strain. In our test on seven cubic crystals, a fifth to a third of its rise over the first-order value came from that simplification.", "The lowest third of the modes, at 52 cm⁻¹ on average and with 70% of their kinetic energy on Pb, have a Grüneisen parameter of 3.27, and add 17.1 × 10⁻⁶/K to the mean coefficient. For the middle third (95 cm⁻¹, 69% on Br) those are 2.07 and 10.7, and for the highest (208 cm⁻¹, 95% on F) 1.00 and 4.8. In the coarser set of wavevectors the parameters differ from these by up to 0.16, and the frequencies by up to 1%. No mode at these wavevectors has a negative Grüneisen parameter.", "Zero-point motion changes the static crystal's volume by +0.60%, and warming to 300 K by a further +2.46%, which makes 22.32 Å³ per atom. The bulk modulus, 43.7 GPa in the static crystal, changes far more steeply with that than a crystal's usually does. So the 25.6 GPa that it comes to when warm isn't counted as a result, and the coefficients, which are divided by it, are less sure. The heat capacity at 300 K is 24.1 J/(K·mol of atoms) at constant volume, and 25.6 at constant pressure.", "The calculated modes' frequencies follow, in cm⁻¹ at the volume of 0 K, with each one's Grüneisen parameter under an even pressure in brackets. At q = (1/4, 0, 0), which stands for 25.0% of the zone: 26 (3.43), 31 (3.05), 42 (4.10), 56 (2.42), 61 (2.98), 74 (3.50), 78 (2.51), 82 (1.62), 92 (3.16), 97 (3.00), 101 (0.94), 113 (1.67), 166 (1.43), 211 (1.07), 215 (0.79), 217 (0.76), 227 (0.91), 246 (0.58). At q = (1/4, 0, 1/2), which stands for 25.0% of the zone: 24 (11), 33 (3.76), 42 (3.81), 44 (0.72), 65 (4.09), 74 (2.42), 79 (2.31), 81 (2.64), 90 (3.56), 90 (1.13), 112 (1.35), 114 (2.26), 166 (1.44), 198 (0.73), 211 (1.07), 215 (0.78), 217 (0.74), 265 (0.73). At q = (1/2, 1/4, 0), which stands for 25.0% of the zone: 2 × 44 (3.52), 2 × 53 (3.26), 2 × 74 (2.27), 2 × 85 (1.96), 2 × 98 (1.61), 2 × 107 (2.27), 2 × 166 (1.52), 2 × 201 (1.01), 2 × 244 (0.72). At q = (1/2, 1/4, 1/2), which stands for 25.0% of the zone: 2 × 42 (2.34), 2 × 51 (2.97), 2 × 79 (2.83), 2 × 83 (1.65), 2 × 99 (2.66), 2 × 104 (1.19), 2 × 166 (1.52), 2 × 202 (1.02), 2 × 239 (0.60). Here q is in the reciprocal axes of the conventional cell.", "In DFT the crystal is stable at the wavevectors that were calculated, near the volume that zero-point motion gives it. It is stable throughout the zone in the learned potential PET-MAD, on a structure that the potential relaxed and DFT didn't. But in the learned potential PET-OMat, which relaxes the structure in place of DFT, the crystal has an imaginary mode of 9i cm⁻¹ at rest or under a slight strain. None of the distortions that DFT tried, frozen in with nothing relaxed, lowers its energy noticeably. If it has a very soft mode after all, DFT's wavevectors miss what that adds. Left out are defects, melting and other changes of phase, and any anharmonicity beyond the modes' shift with strain."], "on_the_method": {"caveats": ["In DFT the crystal is stable at the wavevectors that were calculated, near the volume that zero-point motion gives it. It is stable throughout the zone in the learned potential PET-MAD, on a structure that the potential relaxed and DFT didn't. But in the learned potential PET-OMat, which relaxes the structure in place of DFT, the crystal has an imaginary mode of 9i cm⁻¹ at rest or under a slight strain.", "The full quasi-harmonic approximation, which lets the crystal soften as it swells, runs away by 300 K. Here the full approximation takes each frequency as a straight line in the strain. In our test on seven cubic crystals, a fifth to a third of its rise over the first-order value came from that simplification."]}}, "run_times": {"this_calculation": ["PBEsol single point, 38 runs: from 3 s (6 atoms, 192 k-points) to 38 s (24 atoms, 36 k-points) on 4 vCPUs (AMD EPYC), summing to 10 min.", "PBEsol single point, 6 runs (24 atoms, 48 k-points): 8 to 16 s each on 16 vCPUs (AMD EPYC), summing to 69 s.", "PBEsol relaxation, 2 runs (6 atoms): 7 s (64 k-points, 8 steps) and 9 s (294 k-points, 5 steps) on 4 vCPUs (AMD EPYC).", "The learned potential PET-OMAD, relaxation, and quasi-harmonic phonons in supercells (6-atom unit cell): 38 s on 4 vCPUs (Intel Xeon).", "The learned potential PET-MAD, relaxation, and quasi-harmonic phonons in supercells (6-atom unit cell): 49 s on 4 vCPUs (Intel Xeon).", "The learned potential PET-OMat, relaxation, and quasi-harmonic phonons in supercells (6-atom unit cell): 38 s on 4 vCPUs (Intel Xeon).", "The learned potential PET-MAD, search for soft phonons and shears in small supercells, with nothing relaxed (6-atom unit cell, 23 irreducible q-points): 44 s on 4 vCPUs (Intel Xeon).", "The learned potential PET-OMat, search for soft phonons and shears in small supercells, with nothing relaxed (6-atom unit cell, 23 irreducible q-points): 34 s on 4 vCPUs (Intel Xeon).", "Together these used 75 vCPU-minutes."]}}